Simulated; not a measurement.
{"formula": "Sr2CoB10", "space_group": "Pbam", "property": "orbital make-up of the electronic states", "method": {"name": "r²SCAN, with Löwdin's projections of the states", "program": "our DFT code", "known_error": "In our tests on 61 crystals, our DFT code and VASP agreed within 0.05 eV on a centre and 1 point on a share nine times in ten, but another choice of orbitals often changes a share by 10 to 60% of itself, and typically moves a centre by 0.1 eV, or by 0.3 for an early metal's d and 0.7 for a metal's p."}, "notes": ["Our DFT code projects the states on free atoms' orbitals, made orthogonal by Löwdin's method, and our own script averages over energy, so counts and shares are approximate.", "A shell's centre is the mean energy of the middle 80% of its filled states, over all its element's atoms, and its marks are the means around their 10% and 90% points. Its count includes its share of the bonds, so a formally empty shell has one too.", "Energies are from the Fermi level, and states are counted down to −12 eV, or −17 for B 2p. A shell may have gaps between its marks, so its centre is a mean and needn't be a level. Weight in a distant band can pull a mark far out, and the centre too.", "Densities of states are of both spins, and are converged to about 5%, except beside narrow peaks and in dips. Those at the Fermi level are averaged over about 0.1 eV, so beside a steep edge they take in its tail.", "The rest of the states lies in shells that aren't named, such as most elements' outer s, or in no orbital, as between the atoms. Most metals' empty p shells aren't projected on, so their neighbours' counts and shares take in part of that weight.", "The empty d shell of Sr is projected on for the shares, and not for the counts.", "The d shell of Sr is wide enough to take in part of the neighbours' states, so its weight at the Fermi level can be too high.", "The remaining notes are on the crystal's structure and ground state.", "r²SCAN puts the magnetic metals Cr, Fe and Co too low in energy beside many of their compounds, so one that has been made can seem unstable, most of all where that element is among its competing phases.", "r²SCAN can give a metal moments that are too large, or that the real one lacks, and can choose the wrong order."], "structure": {"cell": {"a": 5.692, "b": 11.311, "c": 4.253}, "sites": [["Sr", "4g", 0.1884, 0.3623, 0], ["Co", "2b", 0, 0, 0.5], ["B", "4h", 0.0283, 0.1858, 0.5], ["B", "4h", 0.1302, 0.5416, 0.5], ["B", "4h", 0.1659, 0.697, 0.5], ["B", "8i", 0.1951, 0.1116, 0.2045]], "relaxed_in": "r²SCAN", "starting_structure": "a calculated one from the Alexandria database"}, "values": {"filled_shells": {"Co 3d": {"electrons_per_atom": 7.6, "centre_eV": -2.77, "lower_mark_eV": -4.7, "upper_mark_eV": -1.4}, "B 2p": {"electrons_per_atom": 2.6, "centre_eV": -4.22, "lower_mark_eV": -9.8, "upper_mark_eV": -1.3}}, "states_at_the_fermi_level_per_eV_per_atom": 0.025, "mean_states_per_eV_per_atom_in_ranges_from_the_fermi_level": {"−1.5 to 0 eV": 0.24, "−0.3 to 0 eV": 0.016, "0 to 0.3 eV": 0.22, "0 to 1.5 eV": 0.17}, "shares_at_the_fermi_level_percent": {"Co 3d": 66, "B 2p": 22, "Sr 4d": 9, "the rest": 3}, "states_at_the_fermi_level_per_eV_per_atom_of_its_element": {"Sr 4d": 0.014, "Co 3d": 0.22, "B 2p": 0.007}}, "ground_state": {"method": "r²SCAN", "program": "our DFT code", "energy_above_hull_meV_per_atom": 64, "magnetic_order": "antiferromagnetic"}, "notes_on_the_results": {"notes": ["Within 1.5 eV of the Fermi level the density of states, per eV and atom and averaged over about 0.1 eV, is highest (0.50) at −1.25 eV. Within 1.5 eV of the Fermi level it is lowest (0.014) at −0.10 eV."]}, "run_times": {"this_property": ["Our DFT code, r²SCAN single point with density of states, 2 runs (52 atoms, 100 k-points, 600-point k-mesh for the density of states, spin-polarised): 6.4 to 9.7 min each on 16 vCPUs (AMD EPYC).", "Of these, the runs added for the analysis of the shells (methods run: r²SCAN) used 1.7 vCPU-hours.", "Of these, the runs added for the analysis of the Fermi level (methods run: r²SCAN) used 2.6 vCPU-hours.", "A calculation may also rest on runs that weren't added for it."]}}